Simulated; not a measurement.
{"formula": "ZnIn3Sn", "space_group": "P2_1/c", "property": "electric field gradients and quadrupole couplings", "method": {"name": "r²SCAN", "program": "dft", "known_error": "In our tests on 74 crystals, 83 quadrupole couplings of various elements lay typically 10% from the measured ones, and within 25% four times in five, though small ones can be far off."}, "notes": ["The gradients are for atoms at rest. Vzz is the tensor's principal value of largest size. A coupling is the size of eQVzz/h, for the isotope's tabulated quadrupole moment Q (Stone, IAEA, INDC(NDS)-0833, 2021). A site's number counts its element's sites in the structure's order.", "Spin–orbit coupling is left out, which can move the gradients at and beside In and Sn. In our tests it moved some heavy elements' by next to nothing, and Bi's in Bi₂Se₃ by over half.", "The remaining notes are on the crystal's structure and ground state.", "r²SCAN puts grey tin, the reference for Sn, about 0.1 eV per atom too far below white tin, the metal (against the real difference in Mehl et al., arXiv:2010.07168). So a metal's formation energy can be about 0.1 eV too high for each Sn atom, as our fit to measured intermetallics also finds, with a wide scatter. That changes its energy above the hull only where elemental Sn is a competing phase."], "caution": "Some of these results are doubtful; see the notes after them.", "values": {"sites": {"Zn": {"Vzz_1e21_V_per_m2": -2.52, "asymmetry": 0.09, "isotope": "67Zn", "quadrupole_coupling_size_MHz": 7.42, "highest_NQR_line_MHz": 2.22}, "In1": {"Vzz_1e21_V_per_m2": 9.16, "asymmetry": 0.73, "Vzz_axis": "at 82° to its shortest bond (to Zn)", "isotope": "115In", "quadrupole_coupling_size_MHz": 171, "highest_NQR_line_MHz": 27.2}, "In2": {"Vzz_1e21_V_per_m2": -5.49, "asymmetry": 0.89, "Vzz_axis": "towards a neighbouring Zn", "isotope": "115In", "quadrupole_coupling_size_MHz": 102, "highest_NQR_line_MHz": 15.9}, "In3": {"Vzz_1e21_V_per_m2": -5.14, "asymmetry": 0.37, "Vzz_axis": "at 24° to its shortest bond (to In)", "isotope": "115In", "quadrupole_coupling_size_MHz": 96.0, "highest_NQR_line_MHz": 15.8}, "Sn": {"Vzz_1e21_V_per_m2": -6.6, "asymmetry": 0.1}}}, "structure": {"cell": {"a": 9.107, "b": 5.648, "c": 9.809, "beta": 80.16}, "sites": [["Zn", "4e", 0.083, 0.1178, 0.0667], ["In", "4e", 0.0022, 0.6104, 0.1488], ["In", "4e", 0.3311, 0.5088, 0.3619], ["In", "4e", 0.3326, 0.506, 0.0346], ["Sn", "4e", 0.3302, 0.494, 0.7037]], "relaxed_in": "r²SCAN", "starting_structure": "a calculated one from the Alexandria database"}, "ground_state": {"method": "r²SCAN", "program": "dft", "energy_above_hull_meV_per_atom": 69, "magnetic_order": "none"}, "notes_on_the_results": {"notes": ["At In2, a coarser mesh of k-points changes the gradient by 7%.", "At In3, a coarser mesh of k-points changes the gradient by 9%.", "By Löwdin's projections, In1's p orbital along the axis of Vzz holds 0.57 electrons, and the two across it 0.79 each on average; In2's p orbital along the axis of Vzz holds 0.70 electrons, and the two across it 0.56 each on average; In3's p orbital along the axis of Vzz holds 0.66 electrons, and the two across it 0.58 each on average. These counts move charge from anions to cations, so they compare only between sites with like neighbours, and to about 0.03 electron. In our tests such counts followed large changes of a gradient, but not always those of about 10%.", "At Zn and Sn, a coarser mesh of k-points may change the gradient by up to a quarter, or by 0.04 × 10²¹ V/m² where it is small.", "Where the asymmetry is near 1, Vzz's sign and axis say little.", "The remaining notes are on the crystal's structure and ground state.", "The crystal's relaxation moved far from the starting structure."]}, "run_times": {"this_property": ["r²SCAN single point with electric field gradients, 2 runs (20 atoms): 41 s (180 k-points) and 55 s (384 k-points) on 16 vCPUs (Intel Xeon).", "r²SCAN single point (20 atoms, 180 k-points): 58 s on 16 vCPUs (Intel Xeon).", "Together these used 41 vCPU-minutes."]}}